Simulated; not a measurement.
{"material": "amorphous SiO₂/largely crystalline HfO₂ with an oxide layer of 75% Na and 25% Ti", "family": "dipole layers between amorphous silica and largely crystalline hafnia", "design": {"dopant": "Ti", "codopant": "Na", "share": 75}, "added_cations_1e14_per_cm2": {"Na": 5.44, "Ti": 1.81}, "method": "Learned potentials made this structure. NEP89 quenched the two films, and PET-MAD relaxed them, and then, with every mass set to 25 u, melted the middle of the stack at 5000 K, held it at 3200 K for 4.5 ps, cooled it to 1400 K in 9 ps and then to 100 K, and relaxed it. r²SCAN at 500 eV (PAW, Γ point, dipole correction) then relaxed it for up to 12 steps, towards 0.12 eV/Å. Atoms tagged 0 stayed where the potentials put them, and those tagged 2 moved as one body. The undoped stacks' and crystalline oxides' values were calculated beforehand in the DFT code, with the same PAW files. A threshold shift is the vacuum step of a blank, which is the same stack with a layer of HfO₂, less this stack's.", "check_against_measurements": "This method missed its check: for six elements, differences between mean shifts were 0.32 V off, where 0.25 was allowed and predicting no change gives 0.44. That supports a large change's direction, and not its size. The other quantities are unchecked. No measured shift was compared for Na. Measured with Ti alone, in other stacks: about +0.25 V for 1 nm of its oxide (Maeng et al., Applied Physics Letters 96, 082905, 2010).", "limits": "There is no silicon channel, gate metal or fixed charge, and the layer was put at the interface by hand. The potentials have no explicit long-range electrostatics. PET-MAD's energies favour large dipoles more than r²SCAN's do, so it probably exaggerates differences between layers. The slab's free faces can set its gap. The melt's height is fixed by an assumed volume for each oxide, which the added thickness mostly repeats.", "note": "This is one small glass. Its step scatters from glass to glass by 0.6 to 1.2 V, depending on the layer, so only the mean of many is a prediction. A state's shares are as the DFT code divides it among the atoms, and another division would give other shares.", "zero_of_the_shifts": "The blank only adds HfO₂ to HfO₂, which should shift nothing, yet its vacuum step lies 0.26 ± 0.05 V from that of the stack with no layer, for an unknown cause. So the zero of these shifts is unsure by about that much, and those from the blank were mostly more negative than the measured ones.", "threshold_shift_of_all_cells_V": {"mean": -1.309, "standard_error": 0.075, "cells": 128, "mean_from_the_stack_with_no_layer": -1.045}, "r2SCAN": {"vacuum_step_hafnia_less_silica_eV": 1.075, "slab_gap_eV": 3.252, "highest_filled_state_shares": {"Si": 0.0, "O": 0.95, "Hf": 0.04, "Ti": 0.0, "Na": 0.0}, "lowest_empty_state_shares": {"Si": 0.23, "O": 0.67, "Hf": 0.0, "Ti": 0.01, "Na": 0.09}, "threshold_shift_V": -2.583, "largest_force_left_eV_per_angstrom": 0.362, "dopants": {"Na": {"effective_coordination_number": 4.05, "oxygen_bond_angstrom": 2.409, "share_of_its_oxygens_on_Si": 0.64, "share_of_its_oxygens_on_Hf": 0.52}, "Ti": {"effective_coordination_number": 3.83, "oxygen_bond_angstrom": 1.817, "share_of_its_oxygens_on_Si": 0.25, "share_of_its_oxygens_on_Hf": 0.75}}, "Si_O_Si_bridges": 43, "oxygens_on_one_Si": 10, "O_O_bonds": 0}, "structure_from_the_learned_potentials": {"cell_angstrom": [10.5, 10.5, 29.0], "elements": "Si O O O O O O Si O Si O O Si O Si Si O O O O O O O Si O Si Si Si O Si O O Si O Si O O O Si Si O O O O O O Si Si O O O O O O Si Si O O O O O Si Si O O O O Si O Si O Si O Hf Hf O Hf Hf Hf O O Hf Hf O O Hf Hf O Hf O O O O O O O Hf O Hf Hf O O O Hf O O O O O O Hf O O Hf O O O Hf O O O Hf O O O Hf O Hf O O O O O O O Hf Hf O Hf Hf O O O O O Ti Na O O Na O O Na O Na Ti Na Na O", "tags": "000101010101000101100110101010011100000101101001111000110010110010111110122221212221221211212122211112212211221111111222222112211121212112212111111111111111111", "positions_angstrom": [[4.192, 7.309, 6.598], [10.113, 2.678, 7.274], [5.676, 0.878, 5.476], [3.777, 2.796, 10.748], [7.445, 2.252, 6.982], [7.924, 7.532, 12.278], [2.158, 2.069, 6.753], [7.426, 8.568, 13.456], [2.629, 6.923, 6.371], [9.33, 5.835, 16.586], [1.363, 6.406, 8.699], [5.164, 6.788, 13.251], [7.486, 5.762, 8.933], [6.693, 7.176, 8.82], [5.198, 10.013, 6.296], [8.624, 0.271, 10.076], [8.448, 8.192, 6.732], [7.529, 5.426, 10.493], [1.184, 9.873, 12.47], [10.499, 6.681, 6.331], [5.989, 3.708, 5.609], [1.845, 5.426, 11.106], [2.153, 7.986, 10.617], [3.377, 1.341, 7.549], [3.468, 8.797, 12.703], [1.363, 6.176, 7.071], [0.394, 0.636, 11.821], [5.959, 2.256, 6.359], [6.016, 9.27, 12.929], [1.162, 3.162, 7.435], [6.44, 9.789, 7.317], [9.821, 5.833, 11.747], [2.388, 6.481, 10.001], [10.092, 10.441, 10.608], [8.837, 1.728, 7.579], [5.156, 6.067, 6.239], [8.263, 9.516, 9.135], [6.666, 4.734, 7.979], [5.213, 7.354, 9.436], [0.815, 5.728, 12.337], [4.788, 8.552, 5.692], [7.845, 2.903, 16.018], [4.056, 6.102, 9.904], [4.737, 2.256, 7.459], [7.641, 0.577, 11.338], [1.644, 3.34, 8.99], [6.424, 5.077, 6.385], [8.158, 0.819, 12.909], [9.752, 1.351, 12.801], [9.633, 4.637, 17.74], [7.803, 5.736, 16.21], [8.926, 6.031, 8.249], [8.643, 1.626, 9.187], [3.774, 10.405, 6.965], [1.112, 4.62, 15.045], [8.203, 5.926, 11.989], [4.245, 7.67, 8.196], [7.83, 5.786, 5.884], [5.214, 8.209, 10.789], [1.404, 4.589, 6.748], [0.906, 4.493, 13.391], [1.972, 8.475, 12.177], [8.938, 6.659, 6.739], [8.978, 0.225, 6.967], [7.8, 6.777, 19.419], [2.813, 1.052, 9.046], [1.294, 7.199, 12.946], [2.424, 2.3, 10.09], [1.375, 1.763, 11.226], [4.939, 8.138, 12.456], [7.072, 1.783, 13.598], [8.029, 9.513, 7.525], [5.733, 6.687, 17.489], [9.643, 1.494, 23.097], [4.395, 9.328, 21.996], [0.896, 7.889, 23.52], [6.144, 1.493, 23.097], [1.003, 3.059, 18.127], [9.643, 6.744, 23.096], [4.38, 9.526, 19.887], [2.645, 8.211, 21.703], [7.893, 9.331, 21.999], [2.644, 6.74, 23.093], [2.576, 1.82, 17.794], [0.891, 5.448, 23.462], [0.894, 4.077, 21.994], [9.557, 5.884, 19.485], [7.889, 5.45, 23.469], [2.663, 0.451, 19.373], [0.925, 1.596, 19.633], [7.895, 2.643, 23.523], [0.859, 6.914, 19.535], [6.144, 2.963, 21.708], [9.759, 2.019, 17.851], [7.895, 7.892, 23.524], [4.393, 7.889, 23.522], [7.893, 4.08, 21.997], [10.3, 5.588, 15.331], [6.003, 6.425, 15.468], [6.182, 0.149, 19.411], [7.955, 9.673, 19.899], [2.644, 2.961, 21.702], [4.392, 2.64, 23.522], [4.414, 8.277, 18.066], [7.889, 0.201, 23.472], [9.632, 0.241, 21.512], [2.448, 5.504, 15.2], [2.696, 4.348, 17.899], [0.896, 2.639, 23.521], [2.64, 0.236, 21.511], [2.627, 5.706, 19.399], [7.239, 7.903, 14.881], [4.373, 6.862, 19.573], [4.292, 3.029, 18.055], [8.039, 4.282, 19.831], [2.687, 9.522, 17.954], [1.258, 8.401, 15.928], [0.895, 9.327, 21.995], [9.643, 8.215, 21.708], [6.139, 0.24, 21.512], [0.891, 0.198, 23.464], [4.394, 4.078, 21.995], [2.641, 5.486, 21.51], [5.127, 2.158, 16.355], [2.579, 6.992, 17.669], [6.144, 6.741, 23.096], [6.138, 5.49, 21.51], [6.106, 5.668, 19.314], [4.567, 1.525, 19.341], [0.874, 4.342, 19.796], [4.394, 0.198, 23.467], [9.916, 9.806, 17.743], [6.145, 8.214, 21.708], [4.337, 4.315, 19.851], [9.632, 5.49, 21.511], [8.031, 3.182, 18.04], [9.64, 0.466, 19.33], [9.644, 2.965, 21.708], [2.644, 1.491, 23.094], [0.881, 8.432, 18.061], [4.394, 5.447, 23.466], [0.881, 9.596, 19.844], [6.138, 4.033, 18.028], [7.627, 1.535, 19.047], [5.937, 9.533, 17.805], [6.282, 2.812, 15.192], [5.187, 0.838, 11.698], [7.609, 4.943, 13.04], [9.765, 7.081, 17.523], [9.068, 3.663, 14.105], [5.61, 4.48, 14.931], [4.293, 7.81, 15.801], [7.9, 8.421, 17.695], [8.404, 9.868, 13.591], [5.269, 4.677, 12.628], [2.571, 7.236, 15.821], [0.072, 0.63, 15.991], [4.716, 3.983, 9.174], [0.93, 3.278, 15.883]]}, "structure_after_r2SCAN": {"cell_angstrom": [10.5, 10.5, 29.0], "elements": "Si O O O O O O Si O Si O O Si O Si Si O O O O O O O Si O Si Si Si O Si O O Si O Si O O O Si Si O O O O O O Si Si O O O O O O Si Si O O O O O Si Si O O O O Si O Si O Si O Hf Hf O Hf Hf Hf O O Hf Hf O O Hf Hf O Hf O O O O O O O Hf O Hf Hf O O O Hf O O O O O O Hf O O Hf O O O Hf O O O Hf O O O Hf O Hf O O O O O O O Hf Hf O Hf Hf O O O O O Ti Na O O Na O O Na O Na Ti Na Na O", "tags": "000101010101000101100110101010011100000101101001111000110010110010111110122221212221221211212122211112212211221111111222222112211121212112212111111111111111111", "positions_angstrom": [[4.192, 7.309, 6.598], [10.113, 2.678, 7.274], [5.676, 0.878, 5.476], [3.776, 2.836, 10.777], [7.445, 2.252, 6.982], [8.056, 7.502, 12.044], [2.158, 2.069, 6.753], [7.583, 8.412, 13.339], [2.629, 6.923, 6.371], [9.97, 5.351, 16.371], [1.363, 6.406, 8.699], [5.273, 6.48, 12.819], [7.486, 5.762, 8.933], [6.693, 7.176, 8.82], [5.198, 10.013, 6.296], [8.717, 0.247, 10.046], [8.448, 8.192, 6.732], [7.542, 5.329, 10.471], [1.261, 9.74, 12.429], [10.499, 6.681, 6.331], [5.989, 3.708, 5.609], [1.903, 5.323, 10.983], [2.238, 7.918, 10.6], [3.377, 1.341, 7.549], [3.52, 8.553, 12.766], [1.363, 6.176, 7.071], [0.51, 0.526, 11.762], [5.959, 2.256, 6.359], [6.092, 9.044, 12.973], [1.162, 3.162, 7.435], [6.44, 9.789, 7.317], [9.833, 5.579, 11.692], [2.451, 6.434, 9.955], [10.218, 10.415, 10.49], [8.837, 1.728, 7.579], [5.156, 6.067, 6.239], [8.263, 9.516, 9.135], [6.666, 4.734, 7.979], [5.213, 7.354, 9.436], [0.86, 5.53, 12.213], [4.788, 8.552, 5.692], [8.413, 2.404, 15.715], [4.114, 6.069, 9.856], [4.737, 2.256, 7.459], [7.75, 0.453, 11.313], [1.644, 3.34, 8.99], [6.424, 5.077, 6.385], [8.316, 0.673, 12.858], [9.871, 1.236, 12.732], [10.214, 4.094, 17.44], [8.521, 5.256, 15.765], [8.926, 6.031, 8.249], [8.643, 1.626, 9.187], [3.774, 10.405, 6.965], [1.663, 4.147, 14.696], [8.236, 5.874, 11.941], [4.245, 7.67, 8.196], [7.83, 5.786, 5.884], [5.198, 8.286, 10.727], [1.404, 4.589, 6.748], [1.051, 4.185, 13.117], [2.028, 8.31, 12.181], [8.938, 6.659, 6.739], [8.978, 0.225, 6.967], [8.408, 6.152, 19.17], [2.813, 1.052, 9.046], [1.267, 7.015, 12.828], [2.456, 2.31, 10.088], [1.473, 1.685, 11.23], [5.007, 7.962, 12.38], [7.176, 1.619, 13.45], [8.029, 9.513, 7.525], [6.453, 6.118, 17.186], [10.286, 0.852, 22.788], [5.038, 8.686, 21.687], [1.539, 7.246, 23.211], [6.787, 0.85, 22.788], [1.626, 2.448, 17.83], [10.286, 6.102, 22.787], [5.024, 8.884, 19.575], [3.288, 7.569, 21.394], [8.536, 8.688, 21.69], [3.287, 6.098, 22.784], [3.176, 1.198, 17.492], [1.533, 4.806, 23.153], [1.537, 3.435, 21.685], [10.176, 5.289, 19.229], [8.532, 4.808, 23.16], [3.291, -0.177, 19.083], [1.545, 0.985, 19.326], [8.538, 2.001, 23.214], [1.509, 6.294, 19.26], [6.787, 2.321, 21.398], [10.388, 1.442, 17.527], [8.538, 7.25, 23.214], [5.036, 7.247, 23.213], [8.535, 3.438, 21.688], [11.109, 5.276, 15.255], [6.65, 5.911, 15.159], [6.812, -0.468, 19.115], [8.596, 9.058, 19.572], [3.287, 2.318, 21.393], [5.035, 1.997, 23.212], [5.063, 7.673, 17.749], [8.532, -0.441, 23.162], [10.275, -0.401, 21.203], [3.067, 4.959, 14.581], [3.317, 3.739, 17.589], [1.539, 1.997, 23.212], [3.282, -0.406, 21.202], [3.243, 5.09, 19.099], [7.608, 7.602, 14.687], [4.994, 6.221, 19.225], [4.884, 2.408, 17.811], [8.658, 3.651, 19.506], [3.333, 8.899, 17.659], [1.926, 7.874, 15.627], [1.537, 8.685, 21.686], [10.285, 7.573, 21.399], [6.782, -0.402, 21.202], [1.533, -0.444, 23.155], [5.037, 3.436, 21.685], [3.283, 4.844, 21.201], [5.616, 1.487, 16.116], [3.152, 6.342, 17.33], [6.787, 6.099, 22.787], [6.781, 4.847, 21.201], [6.73, 5.038, 18.997], [5.177, 0.893, 19.064], [1.494, 3.721, 19.478], [5.037, -0.444, 23.158], [10.604, 9.241, 17.43], [6.788, 7.572, 21.399], [4.987, 3.684, 19.539], [10.274, 4.848, 21.202], [8.669, 2.566, 17.727], [10.258, -0.134, 19.015], [10.286, 2.323, 21.399], [3.287, 0.849, 22.785], [1.523, 7.83, 17.796], [5.036, 4.805, 23.157], [1.525, 8.974, 19.541], [6.749, 3.413, 17.639], [8.244, 0.908, 18.7], [6.55, 8.949, 17.488], [6.704, 2.462, 15.152], [5.387, 0.668, 12.066], [7.675, 5.082, 13.174], [10.33, 6.571, 17.352], [9.297, 3.63, 13.937], [5.882, 4.045, 14.839], [4.886, 7.224, 15.537], [8.506, 7.877, 17.416], [8.538, 9.718, 13.498], [4.531, 4.391, 12.892], [3.172, 6.634, 15.51], [1.056, -0.089, 15.714], [5.06, 3.917, 9.475], [1.543, 2.787, 15.502]]}, "run_times": ["melt and quench of 2 cells with the learned potential PET-MAD, 64 runs (159 atoms): 2,550 to 6,234 s each on 4 vCPUs (AMD EPYC, Intel Xeon).", "r²SCAN relaxation, 128 runs (159 atoms): 99 to 938 s each on 16 vCPUs (AMD EPYC, Intel Xeon).", "HSE06 single point, 4 runs (159 atoms): 542 to 815 s each on 16 vCPUs (AMD EPYC, Intel Xeon)."]}